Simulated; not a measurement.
{"series": "Quadrupole couplings: perfect cells of amorphous InGaZnO₄ of low density (5.53 g/cm³)", "what_changes": "the cell, or the atom", "about": "These values are gathered from the members' own records, and the series may have further members that aren't given here. A pair of members is compared in the methods that have both. The methods disagree on it if two put it in opposite orders, each by more than any stated margin, and it's otherwise too close to tell if one is within that margin. Signs are counted likewise. A percentage is null where the mean size is within the margin. Agreement between methods doesn't show that they're right.", "quantities": [{"quantity": "the mean size of ¹¹⁵In's C_Q over a cell's atoms, in MHz", "methods_and_checks": ["Plane-wave PAW DFT in VASP 6.6.1, with the potentials In_d, Ga_d_GW, Zn, O and H, at 450 eV, in a periodic amorphous cell of about 72 metal atoms, made self-consistent at the one k-point (¼, ¼, ¼). Each run begins with a rough one in PBEsol, which in a charged cell gives a BRMIX warning, as it starts from neutral atoms. Every run is a single point at a structure that r²SCAN relaxed in our DFT code, in a cell that a learned potential had quenched. r²SCAN and LAK are meta-GGAs, and HSE06 is a screened hybrid. A quadrupole coupling, as NMR sees it, is C_Q = eQV_zz/h, where V_zz is the largest principal value in size of the electric field gradient at the nucleus, with the atoms at rest and no spin. η is that tensor's asymmetry, from 0 to 1, and near 1 the sign of C_Q means little. Q is 2.85783 for ²H, −25.58 for ¹⁷O, 772 for ¹¹⁵In, 107 for ⁷¹Ga and 122 for ⁶⁷Zn, in mb (Pyykkö, Mol. Phys. 116, 1328, 2018), the last good to 8%. The cores are frozen, so their polarisation is left out. Semicore r²SCAN frees the s and p shells under the metals' d shells, with their _sv_GW potentials at 520 eV. In, Ga and Zn count as bonded to O within 2.65, 2.35 and 2.5 Å, and to H within 2.45, 2.2 and 2.25, and H to O within 1.3. Against PySCF's r²SCAN with all electrons in 11 small molecules, the gradients at In, Ga and Zn were on average 10 to 12% too small with the usual potentials, and 2 to 4% with semicore ones, which free the next s and p shells. With either they were about 4% too small at O, and 3% too large at H. In four cells of amorphous InGaZnO₄, semicore potentials raised In's by 10%, Ga's by 9% and Zn's by 4%. No value here is corrected for that. In five defects' cells with the usual potentials, a cutoff of 600 eV or four k-points moved an element's in r²SCAN by under 1% on average. No larger cell was tried, and no second code has repeated a film. Against seven measured couplings of Zn, Ga and O in crystalline oxides and hydroxides, r²SCAN's median miss was 20%, which misses our bar of 15%, LAK's 20% and HSE06's 18%. r²SCAN's were 20 to 26% too small at three Ga, 43% at the one Zn, and up to 17% too large at three O. With semicore potentials, which we tried afterwards, its median miss was 18%. We found none at In or H, or in a film."], "members": [{"member": "cell 1", "r²SCAN": 205.0, "LAK": 203.0, "HSE06": 216.0, "semicore r²SCAN": 224.0}, {"member": "cell 2", "r²SCAN": 200.0, "LAK": 198.0, "HSE06": 210.0, "semicore r²SCAN": 218.0}, {"member": "cell 3", "r²SCAN": 188.0, "LAK": 186.0, "HSE06": 198.0, "semicore r²SCAN": 205.0}, {"member": "cell 4", "r²SCAN": 226.0, "LAK": 224.0, "HSE06": 239.0, "semicore r²SCAN": 248.0}, {"member": "cell 5", "r²SCAN": 202.0, "LAK": 200.0, "HSE06": 213.0, "semicore r²SCAN": 218.0}, {"member": "cell 6", "r²SCAN": 197.0, "LAK": 195.0, "HSE06": 208.0, "semicore r²SCAN": 216.0}, {"member": "cell 7", "r²SCAN": 219.0, "LAK": 217.0, "HSE06": 232.0, "semicore r²SCAN": 239.0}, {"member": "cell 8", "r²SCAN": 208.0, "LAK": 206.0, "HSE06": 221.0, "semicore r²SCAN": 227.0}], "agreement": {"margin": 2.0, "all methods": {"on_each_member's_sign": {"agree": 8, "disagree": 0}, "on_each_pair's_order": {"agree": 25, "disagree": 0, "too_close_to_tell": 3}}, "LAK against r²SCAN": {"on_each_member's_sign": {"agree": 8, "disagree": 0}, "on_each_pair's_order": {"agree": 27, "disagree": 0, "too_close_to_tell": 1}, "mean_difference": -2.0, "mean_absolute_difference_as_percent_of_the_mean_size": 1.0, "mean_absolute_difference_in_changes_between_members_as_percent_of_their_mean_size": 0.0}, "HSE06 against r²SCAN": {"on_each_member's_sign": {"agree": 8, "disagree": 0}, "on_each_pair's_order": {"agree": 26, "disagree": 0, "too_close_to_tell": 2}, "mean_difference": 11.5, "mean_absolute_difference_as_percent_of_the_mean_size": 5.6, "mean_absolute_difference_in_changes_between_members_as_percent_of_their_mean_size": 10.4}, "semicore r²SCAN against r²SCAN": {"on_each_member's_sign": {"agree": 8, "disagree": 0}, "on_each_pair's_order": {"agree": 25, "disagree": 0, "too_close_to_tell": 3}, "mean_difference": 18.8, "mean_absolute_difference_as_percent_of_the_mean_size": 9.1, "mean_absolute_difference_in_changes_between_members_as_percent_of_their_mean_size": 14.9}}}, {"quantity": "the mean size of ⁷¹Ga's C_Q over a cell's atoms, in MHz", "methods_and_checks": ["Plane-wave PAW DFT in VASP 6.6.1, with the potentials In_d, Ga_d_GW, Zn, O and H, at 450 eV, in a periodic amorphous cell of about 72 metal atoms, made self-consistent at the one k-point (¼, ¼, ¼). Each run begins with a rough one in PBEsol, which in a charged cell gives a BRMIX warning, as it starts from neutral atoms. Every run is a single point at a structure that r²SCAN relaxed in our DFT code, in a cell that a learned potential had quenched. r²SCAN and LAK are meta-GGAs, and HSE06 is a screened hybrid. A quadrupole coupling, as NMR sees it, is C_Q = eQV_zz/h, where V_zz is the largest principal value in size of the electric field gradient at the nucleus, with the atoms at rest and no spin. η is that tensor's asymmetry, from 0 to 1, and near 1 the sign of C_Q means little. Q is 2.85783 for ²H, −25.58 for ¹⁷O, 772 for ¹¹⁵In, 107 for ⁷¹Ga and 122 for ⁶⁷Zn, in mb (Pyykkö, Mol. Phys. 116, 1328, 2018), the last good to 8%. The cores are frozen, so their polarisation is left out. Semicore r²SCAN frees the s and p shells under the metals' d shells, with their _sv_GW potentials at 520 eV. In, Ga and Zn count as bonded to O within 2.65, 2.35 and 2.5 Å, and to H within 2.45, 2.2 and 2.25, and H to O within 1.3. Against PySCF's r²SCAN with all electrons in 11 small molecules, the gradients at In, Ga and Zn were on average 10 to 12% too small with the usual potentials, and 2 to 4% with semicore ones, which free the next s and p shells. With either they were about 4% too small at O, and 3% too large at H. In four cells of amorphous InGaZnO₄, semicore potentials raised In's by 10%, Ga's by 9% and Zn's by 4%. No value here is corrected for that. In five defects' cells with the usual potentials, a cutoff of 600 eV or four k-points moved an element's in r²SCAN by under 1% on average. No larger cell was tried, and no second code has repeated a film. Against seven measured couplings of Zn, Ga and O in crystalline oxides and hydroxides, r²SCAN's median miss was 20%, which misses our bar of 15%, LAK's 20% and HSE06's 18%. r²SCAN's were 20 to 26% too small at three Ga, 43% at the one Zn, and up to 17% too large at three O. With semicore potentials, which we tried afterwards, its median miss was 18%. We found none at In or H, or in a film."], "members": [{"member": "cell 1", "r²SCAN": 15.5, "LAK": 15.5, "HSE06": 16.1, "semicore r²SCAN": 16.8}, {"member": "cell 2", "r²SCAN": 17.0, "LAK": 17.0, "HSE06": 17.7, "semicore r²SCAN": 18.5}, {"member": "cell 3", "r²SCAN": 16.0, "LAK": 16.0, "HSE06": 16.7, "semicore r²SCAN": 17.5}, {"member": "cell 4", "r²SCAN": 14.5, "LAK": 14.5, "HSE06": 15.1, "semicore r²SCAN": 15.8}, {"member": "cell 5", "r²SCAN": 17.3, "LAK": 17.3, "HSE06": 18.0, "semicore r²SCAN": 18.8}, {"member": "cell 6", "r²SCAN": 16.4, "LAK": 16.4, "HSE06": 17.1, "semicore r²SCAN": 17.8}, {"member": "cell 7", "r²SCAN": 17.5, "LAK": 17.6, "HSE06": 18.2, "semicore r²SCAN": 19.1}, {"member": "cell 8", "r²SCAN": 16.1, "LAK": 16.1, "HSE06": 16.8, "semicore r²SCAN": 17.6}], "agreement": {"margin": 0.2, "all methods": {"on_each_member's_sign": {"agree": 8, "disagree": 0}, "on_each_pair's_order": {"agree": 25, "disagree": 0, "too_close_to_tell": 3}}, "LAK against r²SCAN": {"on_each_member's_sign": {"agree": 8, "disagree": 0}, "on_each_pair's_order": {"agree": 26, "disagree": 0, "too_close_to_tell": 2}, "mean_difference": 0.0125, "mean_absolute_difference_as_percent_of_the_mean_size": 0.1, "mean_absolute_difference_in_changes_between_members_as_percent_of_their_mean_size": 2.1}, "HSE06 against r²SCAN": {"on_each_member's_sign": {"agree": 8, "disagree": 0}, "on_each_pair's_order": {"agree": 26, "disagree": 0, "too_close_to_tell": 2}, "mean_difference": 0.675, "mean_absolute_difference_as_percent_of_the_mean_size": 4.1, "mean_absolute_difference_in_changes_between_members_as_percent_of_their_mean_size": 3.6}, "semicore r²SCAN against r²SCAN": {"on_each_member's_sign": {"agree": 8, "disagree": 0}, "on_each_pair's_order": {"agree": 25, "disagree": 0, "too_close_to_tell": 3}, "mean_difference": 1.45, "mean_absolute_difference_as_percent_of_the_mean_size": 8.9, "mean_absolute_difference_in_changes_between_members_as_percent_of_their_mean_size": 10.2}}}, {"quantity": "the mean size of ⁶⁷Zn's C_Q over a cell's atoms, in MHz", "methods_and_checks": ["Plane-wave PAW DFT in VASP 6.6.1, with the potentials In_d, Ga_d_GW, Zn, O and H, at 450 eV, in a periodic amorphous cell of about 72 metal atoms, made self-consistent at the one k-point (¼, ¼, ¼). Each run begins with a rough one in PBEsol, which in a charged cell gives a BRMIX warning, as it starts from neutral atoms. Every run is a single point at a structure that r²SCAN relaxed in our DFT code, in a cell that a learned potential had quenched. r²SCAN and LAK are meta-GGAs, and HSE06 is a screened hybrid. A quadrupole coupling, as NMR sees it, is C_Q = eQV_zz/h, where V_zz is the largest principal value in size of the electric field gradient at the nucleus, with the atoms at rest and no spin. η is that tensor's asymmetry, from 0 to 1, and near 1 the sign of C_Q means little. Q is 2.85783 for ²H, −25.58 for ¹⁷O, 772 for ¹¹⁵In, 107 for ⁷¹Ga and 122 for ⁶⁷Zn, in mb (Pyykkö, Mol. Phys. 116, 1328, 2018), the last good to 8%. The cores are frozen, so their polarisation is left out. Semicore r²SCAN frees the s and p shells under the metals' d shells, with their _sv_GW potentials at 520 eV. In, Ga and Zn count as bonded to O within 2.65, 2.35 and 2.5 Å, and to H within 2.45, 2.2 and 2.25, and H to O within 1.3. Against PySCF's r²SCAN with all electrons in 11 small molecules, the gradients at In, Ga and Zn were on average 10 to 12% too small with the usual potentials, and 2 to 4% with semicore ones, which free the next s and p shells. With either they were about 4% too small at O, and 3% too large at H. In four cells of amorphous InGaZnO₄, semicore potentials raised In's by 10%, Ga's by 9% and Zn's by 4%. No value here is corrected for that. In five defects' cells with the usual potentials, a cutoff of 600 eV or four k-points moved an element's in r²SCAN by under 1% on average. No larger cell was tried, and no second code has repeated a film. Against seven measured couplings of Zn, Ga and O in crystalline oxides and hydroxides, r²SCAN's median miss was 20%, which misses our bar of 15%, LAK's 20% and HSE06's 18%. r²SCAN's were 20 to 26% too small at three Ga, 43% at the one Zn, and up to 17% too large at three O. With semicore potentials, which we tried afterwards, its median miss was 18%. We found none at In or H, or in a film."], "members": [{"member": "cell 1", "r²SCAN": 21.3, "LAK": 21.7, "HSE06": 21.9, "semicore r²SCAN": 22.1}, {"member": "cell 2", "r²SCAN": 25.1, "LAK": 25.4, "HSE06": 26.0, "semicore r²SCAN": 25.8}, {"member": "cell 3", "r²SCAN": 26.8, "LAK": 27.2, "HSE06": 27.7, "semicore r²SCAN": 27.6}, {"member": "cell 4", "r²SCAN": 23.3, "LAK": 23.6, "HSE06": 23.9, "semicore r²SCAN": 23.9}, {"member": "cell 5", "r²SCAN": 24.7, "LAK": 25.1, "HSE06": 25.4, "semicore r²SCAN": 25.7}, {"member": "cell 6", "r²SCAN": 22.7, "LAK": 23.1, "HSE06": 23.4, "semicore r²SCAN": 23.5}, {"member": "cell 7", "r²SCAN": 22.3, "LAK": 22.7, "HSE06": 22.9, "semicore r²SCAN": 22.9}, {"member": "cell 8", "r²SCAN": 23.3, "LAK": 23.6, "HSE06": 23.9, "semicore r²SCAN": 24.2}], "agreement": {"margin": 0.2, "all methods": {"on_each_member's_sign": {"agree": 8, "disagree": 0}, "on_each_pair's_order": {"agree": 26, "disagree": 0, "too_close_to_tell": 2}}, "LAK against r²SCAN": {"on_each_member's_sign": {"agree": 8, "disagree": 0}, "on_each_pair's_order": {"agree": 27, "disagree": 0, "too_close_to_tell": 1}, "mean_difference": 0.362, "mean_absolute_difference_as_percent_of_the_mean_size": 1.5, "mean_absolute_difference_in_changes_between_members_as_percent_of_their_mean_size": 2.6}, "HSE06 against r²SCAN": {"on_each_member's_sign": {"agree": 8, "disagree": 0}, "on_each_pair's_order": {"agree": 27, "disagree": 0, "too_close_to_tell": 1}, "mean_difference": 0.7, "mean_absolute_difference_as_percent_of_the_mean_size": 3.0, "mean_absolute_difference_in_changes_between_members_as_percent_of_their_mean_size": 6.8}, "semicore r²SCAN against r²SCAN": {"on_each_member's_sign": {"agree": 8, "disagree": 0}, "on_each_pair's_order": {"agree": 26, "disagree": 0, "too_close_to_tell": 2}, "mean_difference": 0.775, "mean_absolute_difference_as_percent_of_the_mean_size": 3.3, "mean_absolute_difference_in_changes_between_members_as_percent_of_their_mean_size": 7.9}}}, {"quantity": "the mean size of ¹⁷O's C_Q over a cell's atoms, in MHz", "methods_and_checks": ["Plane-wave PAW DFT in VASP 6.6.1, with the potentials In_d, Ga_d_GW, Zn, O and H, at 450 eV, in a periodic amorphous cell of about 72 metal atoms, made self-consistent at the one k-point (¼, ¼, ¼). Each run begins with a rough one in PBEsol, which in a charged cell gives a BRMIX warning, as it starts from neutral atoms. Every run is a single point at a structure that r²SCAN relaxed in our DFT code, in a cell that a learned potential had quenched. r²SCAN and LAK are meta-GGAs, and HSE06 is a screened hybrid. A quadrupole coupling, as NMR sees it, is C_Q = eQV_zz/h, where V_zz is the largest principal value in size of the electric field gradient at the nucleus, with the atoms at rest and no spin. η is that tensor's asymmetry, from 0 to 1, and near 1 the sign of C_Q means little. Q is 2.85783 for ²H, −25.58 for ¹⁷O, 772 for ¹¹⁵In, 107 for ⁷¹Ga and 122 for ⁶⁷Zn, in mb (Pyykkö, Mol. Phys. 116, 1328, 2018), the last good to 8%. The cores are frozen, so their polarisation is left out. Semicore r²SCAN frees the s and p shells under the metals' d shells, with their _sv_GW potentials at 520 eV. In, Ga and Zn count as bonded to O within 2.65, 2.35 and 2.5 Å, and to H within 2.45, 2.2 and 2.25, and H to O within 1.3. Against PySCF's r²SCAN with all electrons in 11 small molecules, the gradients at In, Ga and Zn were on average 10 to 12% too small with the usual potentials, and 2 to 4% with semicore ones, which free the next s and p shells. With either they were about 4% too small at O, and 3% too large at H. In four cells of amorphous InGaZnO₄, semicore potentials raised In's by 10%, Ga's by 9% and Zn's by 4%. No value here is corrected for that. In five defects' cells with the usual potentials, a cutoff of 600 eV or four k-points moved an element's in r²SCAN by under 1% on average. No larger cell was tried, and no second code has repeated a film. Against seven measured couplings of Zn, Ga and O in crystalline oxides and hydroxides, r²SCAN's median miss was 20%, which misses our bar of 15%, LAK's 20% and HSE06's 18%. r²SCAN's were 20 to 26% too small at three Ga, 43% at the one Zn, and up to 17% too large at three O. With semicore potentials, which we tried afterwards, its median miss was 18%. We found none at In or H, or in a film."], "members": [{"member": "cell 1", "r²SCAN": 3.72, "LAK": 3.46, "HSE06": 3.89, "semicore r²SCAN": 3.73}, {"member": "cell 2", "r²SCAN": 3.72, "LAK": 3.47, "HSE06": 3.88, "semicore r²SCAN": 3.72}, {"member": "cell 3", "r²SCAN": 3.93, "LAK": 3.66, "HSE06": 4.1, "semicore r²SCAN": 3.94}, {"member": "cell 4", "r²SCAN": 4.01, "LAK": 3.72, "HSE06": 4.18, "semicore r²SCAN": 4.01}, {"member": "cell 5", "r²SCAN": 3.77, "LAK": 3.5, "HSE06": 3.93, "semicore r²SCAN": 3.77}, {"member": "cell 6", "r²SCAN": 4.01, "LAK": 3.71, "HSE06": 4.18, "semicore r²SCAN": 4.01}, {"member": "cell 7", "r²SCAN": 3.81, "LAK": 3.54, "HSE06": 3.99, "semicore r²SCAN": 3.81}, {"member": "cell 8", "r²SCAN": 3.99, "LAK": 3.69, "HSE06": 4.16, "semicore r²SCAN": 3.99}], "agreement": {"margin": 0.02, "all methods": {"on_each_member's_sign": {"agree": 8, "disagree": 0}, "on_each_pair's_order": {"agree": 24, "disagree": 0, "too_close_to_tell": 4}}, "LAK against r²SCAN": {"on_each_member's_sign": {"agree": 8, "disagree": 0}, "on_each_pair's_order": {"agree": 24, "disagree": 0, "too_close_to_tell": 4}, "mean_difference": -0.276, "mean_absolute_difference_as_percent_of_the_mean_size": 7.1, "mean_absolute_difference_in_changes_between_members_as_percent_of_their_mean_size": 14.3}, "HSE06 against r²SCAN": {"on_each_member's_sign": {"agree": 8, "disagree": 0}, "on_each_pair's_order": {"agree": 24, "disagree": 0, "too_close_to_tell": 4}, "mean_difference": 0.169, "mean_absolute_difference_as_percent_of_the_mean_size": 4.4, "mean_absolute_difference_in_changes_between_members_as_percent_of_their_mean_size": 4.5}, "semicore r²SCAN against r²SCAN": {"on_each_member's_sign": {"agree": 8, "disagree": 0}, "on_each_pair's_order": {"agree": 24, "disagree": 0, "too_close_to_tell": 4}, "mean_difference": 0.0025, "mean_absolute_difference_as_percent_of_the_mean_size": 0.1, "mean_absolute_difference_in_changes_between_members_as_percent_of_their_mean_size": 2.8}}}]}